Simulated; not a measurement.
{"formula": "MgCr2Ge4O12", "space_group": "C2", "property": "dielectric response", "method": {"name": "r²SCAN+U (U = 1 eV on Cr) finite displacements for the vibrations and the Born charges, by forces and Berry phases, and HSE06 perturbation theory for the electronic permittivity, at 0 K, in its magnetic order", "program": "dft", "known_error": "In our tests of this method on magnetic insulators in which HSE06 gave a value, most of them with a U, the electronic permittivity was typically 5% from the measured one (12 crystals, whose mean errors reached 10%), and the static one typically 7% (15, many measured at room temperature, whose mean errors reached 21%)."}, "notes": ["Perturbation theory here doesn't take r²SCAN with spin, so the electronic permittivity is HSE06's, on the same structure.", "The indices and the reflectance, at normal incidence, hold well below the gap and above the vibrations, and the polarisability is by Clausius and Mossotti's relation. A single permittivity is a mean over directions, and the single index and the reflectance follow from the mean electronic permittivity. The principal indices are listed lowest first, and the birefringence is their spread.", "Tensors have x along a and y in the plane of a and b, and a Born tensor is that of the atom at its site's listed position, with a row for each direction of the field. An element's sites are numbered in the structure's order.", "The listed frequencies are harmonic, at Γ and transverse, with each degenerate set given once. Stability away from Γ wasn't calculated.", "The static permittivity is for a cell that keeps its shape, so it leaves out any part from a piezoelectric strain.", "The remaining notes are on the crystal's structure and ground state.", "In our tests on oxides, the gap in r²SCAN with a U missed measured ones by 0.5 eV on average, and was about as often too wide as too narrow.", "r²SCAN+U can choose the wrong magnetic order, or give one to a crystal that really has none."], "caution": "The crystal's structure or ground state is in some doubt; see the notes after the results.", "values": {"static_permittivity": 8.74, "electronic_permittivity": 3.44, "ionic_permittivity": 5.3, "refractive_index": 1.85, "principal_refractive_indices": [1.847, 1.855, 1.861], "birefringence": 0.014, "reflectance_below_the_gap": 0.09, "electronic_polarisability_Å3_per_formula_unit": 23.9, "static_permittivity_tensor": [[7.99, 0, -0.28], [0, 8.07, 0], [-0.28, 0, 10.2]], "electronic_permittivity_tensor": [[3.46, 0, -0.01], [0, 3.44, 0], [-0.01, 0, 3.41]], "born_charges_e": [{"site": "Mg", "mean": 2.2, "tensor": [[2.03, 0, 0.11], [0, 2.26, 0], [0.12, 0, 2.31]]}, {"site": "Cr1", "mean": 3.26, "tensor": [[3.46, 0, 0.18], [0, 3.12, 0], [0.02, 0, 3.21]]}, {"site": "Cr2", "mean": 3.25, "tensor": [[3.42, 0, -0.58], [0, 3.26, 0], [-0.58, 0, 3.08]]}, {"site": "Ge1", "mean": 3.55, "tensor": [[3.46, -0.57, -0.32], [-0.28, 3.83, 0.29], [-0.04, -0.15, 3.37]]}, {"site": "Ge2", "mean": 3.64, "tensor": [[3.48, 0.51, 0.15], [0.44, 3.48, -0.08], [0.03, 0.33, 3.97]]}, {"site": "O1", "mean": -1.9, "tensor": [[-2.14, 0.7, -0.18], [0.67, -1.46, -0.36], [-0.08, -0.26, -2.11]]}, {"site": "O2", "mean": -1.99, "tensor": [[-2.26, -0.42, -0.24], [-0.38, -1.65, 0.22], [-0.22, 0.07, -2.06]]}, {"site": "O3", "mean": -1.96, "tensor": [[-1.94, -1.04, 0.01], [-1.02, -2.39, 0], [0.02, -0.02, -1.55]]}, {"site": "O4", "mean": -1.8, "tensor": [[-1.49, 0.33, 0.43], [0.29, -1.68, -0.65], [0.41, -0.75, -2.23]]}, {"site": "O5", "mean": -1.95, "tensor": [[-1.59, -0.51, 0.3], [-0.44, -1.86, 0.53], [0.18, 0.52, -2.39]]}, {"site": "O6", "mean": -1.96, "tensor": [[-1.99, 1.08, -0.01], [1.0, -2.59, -0.26], [-0.08, -0.03, -1.29]]}], "infrared_active_frequencies_cm-1": [80, 92, 134, 139, 161, 180, 183, 186, 190, 202, 214, 223, 233, 235, 248, 252, 265, 276, 282, 295, 317, 318, 322, 343, 352, 361, 378, 398, 398, 402, 403, 434, 447, 465, 483, 491, 502, 535, 537, 543, 562, 568, 699, 713, 751, 778, 780, 799, 846, 856, 866, 881, 920, 928], "permittivity_that_each_adds": [0.0, 0.56, 0.08, 0.17, 0.06, 0.06, 0.38, 0.0, 0.01, 0.1, 0.03, 0.09, 0.08, 0.3, 0.1, 0.06, 0.04, 0.06, 0.0, 0.1, 0.07, 0.03, 0.06, 0.07, 0.04, 0.1, 0.23, 0.0, 0.24, 0.18, 0.0, 0.12, 0.24, 0.22, 0.01, 0.17, 0.14, 0.07, 0.15, 0.05, 0.04, 0.01, 0.27, 0.0, 0.06, 0.06, 0.12, 0.03, 0.08, 0.15, 0.02, 0.0, 0.01, 0.01], "other_optical_frequencies_cm-1": [], "highest_polar_longitudinal_frequency_cm-1": 957}, "structure": {"cell": {"a": 10.26, "b": 8.688, "c": 5.431, "beta": 112.46}, "sites": [["Mg", "2a", 0, -0.0005, 0], ["Cr", "2a", 0, 0.6341, 0], ["Cr", "2b", 0, 0.8098, 0.5], ["Ge", "4c", 0.2046, 0.3208, 0.985], ["Ge", "4c", 0.2143, 0.1266, 0.5056], ["O", "4c", 0.1028, 0.6445, 0.3939], ["O", "4c", 0.1076, 0.8158, 0.8995], ["O", "4c", 0.1187, 0.9572, 0.4131], ["O", "4c", 0.139, 0.2563, 0.6584], ["O", "4c", 0.1444, 0.1851, 0.1588], ["O", "4c", 0.1578, 0.5057, 0.0254]], "relaxed_in": "r²SCAN+U (U = 1 eV on Cr)", "starting_structure": "a calculated one from the Materials Project"}, "ground_state": {"method": "r²SCAN+U", "program": "dft", "energy_above_hull_meV_per_atom": 59, "magnetic_order": "ferromagnetic", "kind_of_order_is_decided_in_this_method": false}, "notes_on_the_results": {"notes": ["Of the 5.30 that the ions add to the mean permittivity, 0.56 comes from the vibration at 92 cm⁻¹ (kinetic energy 48% O and 46% Ge). The polar vibrations' mean frequency, weighted by what each adds and taken over inverse squares, is 206 cm⁻¹.", "The lowest optical vibration's kinetic energy is 64% Ge and 34% O, and the highest one's 95% O.", "For comparison, the crystal was relaxed again and calculated wholly in PBEsol, with a U of 2.8 eV on Cr. Its volume there is 0.6% smaller. Its gap on the k-mesh is then 2.10 eV. That gives a mean electronic permittivity of 4.05 and a static one of 10.1, with the lowest vibration at 76 cm⁻¹. That relaxation, and any run in PBEsol with phonons or Berry phases, count in this record's times, but not in its values.", "The remaining notes are on the crystal's structure and ground state.", "The magnetic order is undecided, since the lowest states are too close to rank with confidence.", "The gap depends on the order: in r²SCAN+U and on the same k-points, another state, with opposed spins and no net moment, has a gap that is 0.12 eV wider."]}, "run_times": {"this_property": ["r²SCAN+U finite-difference Γ-point phonons with their ground state (19 atoms, 75 k-points, spin-polarised): 18 min on 16 vCPUs (Intel Xeon).", "r²SCAN+U single point with Berry-phase polarisation, 58 runs (19 atoms, 150 k-points, spin-polarised): 27 s to 1.9 min each on 16 vCPUs (Intel Xeon), summing to 46 min.", "HSE06 single point (19 atoms, 24 k-points, spin-polarised): 67 s on 16 vCPUs (Intel Xeon).", "HSE06 DFPT permittivity and Born charges with their ground state (19 atoms, 24 k-points, further k-points of its own for the field's response, spin-polarised): 4.3 min on 32 vCPUs (Intel Xeon).", "PBEsol+U single point (19 atoms, 45 k-points, spin-polarised): 14 s on 4 vCPUs (Intel Xeon).", "PBEsol+U single point (19 atoms, 175 k-points, spin-polarised): 23 s on 16 vCPUs (Intel Xeon).", "PBEsol+U relaxation (19 atoms, 45 k-points, spin-polarised, 7 steps): 20 s on 16 vCPUs (Intel Xeon).", "PBEsol+U single point with band energies, 2 runs (19 atoms, 175 k-points, spin-polarised): 35 s (bands at 81 k-points) and 41 s (bands at 19 k-points) on 16 vCPUs (Intel Xeon).", "PBEsol+U DFPT Γ-point phonons, permittivity and Born charges with their ground state (19 atoms, 75 k-points, further k-points of its own for the field's response, spin-polarised): 5.6 min on 16 vCPUs (Intel Xeon).", "Together these used 22 vCPU-hours."]}}